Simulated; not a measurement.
{"series": "Loss of Cp from MCp2Cl2 as a radical, in the gas", "what_changes": "the central atom, M", "about": "These values are gathered from the members' own records, and the series may have further members that aren't given here. A pair of members is compared in the methods that have both. The methods disagree on it if two put it in opposite orders, each by more than any stated margin, and it's otherwise too close to tell if one is within that margin. Signs are counted likewise. A percentage is null where the mean size is within the margin. Agreement between methods doesn't show that they're right.", "quantities": [{"quantity": "the reaction's enthalpy at 298 K, in kJ/mol", "methods_and_checks": ["Single points, in Gaussian bases, on PBE0-D3(BJ) structures, with shared vibrational and spin–orbit terms. CCSD(T) is in a triple-zeta basis, with MP2's correction to quadruple zeta. A member may never have been made. The check that follows covers only the members that are marked as within it. On 30 measured transition metals' bond enthalpies (nearly all to F, Cl or methyl, and none of them to Zr or Hf), ωB97M-V is off by a mean of 18 kJ/mol (4.8%), and passes the marks that were set beforehand."], "members": [{"member": "TiCp2Cl2", "note": "ωB97M-V's reaction energy is 45 kJ/mol below CCSD(T)'s 276 (both electronic), so the main value is unsure.", "ωB97M-V": 213.8, "PBE0-D3(BJ)": 222.1, "r²SCAN-D4": 233.8, "ωB97M(2)": 266.5, "CCSD(T)": 258.6}, {"member": "ZrCp2Cl2", "ωB97M-V": 370.3, "PBE0-D3(BJ)": 361.1, "r²SCAN-D4": 349.2, "ωB97M(2)": 384.2, "CCSD(T)": 377.8}, {"member": "HfCp2Cl2", "ωB97M-V": 387.9, "PBE0-D3(BJ)": 374.1, "r²SCAN-D4": 358.8, "ωB97M(2)": 403.8, "CCSD(T)": 390.3}], "agreement": {"margin": 4.0, "all methods": {"on_each_member's_sign": {"agree": 3, "disagree": 0}, "on_each_pair's_order": {"agree": 3, "disagree": 0}}, "PBE0-D3(BJ) against ωB97M-V": {"on_each_member's_sign": {"agree": 3, "disagree": 0}, "on_each_pair's_order": {"agree": 3, "disagree": 0}, "mean_difference": -4.9, "mean_absolute_difference_as_percent_of_the_mean_size": 3.2, "mean_absolute_difference_in_changes_between_members_as_percent_of_their_mean_size": 12.7}, "r²SCAN-D4 against ωB97M-V": {"on_each_member's_sign": {"agree": 3, "disagree": 0}, "on_each_pair's_order": {"agree": 3, "disagree": 0}, "mean_difference": -10.1, "mean_absolute_difference_as_percent_of_the_mean_size": 7.2, "mean_absolute_difference_in_changes_between_members_as_percent_of_their_mean_size": 28.2}, "ωB97M(2) against ωB97M-V": {"on_each_member's_sign": {"agree": 3, "disagree": 0}, "on_each_pair's_order": {"agree": 3, "disagree": 0}, "mean_difference": 27.5, "mean_absolute_difference_as_percent_of_the_mean_size": 8.5, "mean_absolute_difference_in_changes_between_members_as_percent_of_their_mean_size": 22.3}, "CCSD(T) against ωB97M-V": {"on_each_member's_sign": {"agree": 3, "disagree": 0}, "on_each_pair's_order": {"agree": 3, "disagree": 0}, "mean_difference": 18.2, "mean_absolute_difference_as_percent_of_the_mean_size": 5.6, "mean_absolute_difference_in_changes_between_members_as_percent_of_their_mean_size": 24.4}}}]}